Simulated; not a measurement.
{"formula": "Na14Zn2S9", "space_group": "P-3", "property": "electric field gradients and quadrupole couplings", "method": {"name": "r²SCAN", "program": "dft", "known_error": "In our tests on 74 crystals, 83 quadrupole couplings of various elements lay typically 10% from the measured ones, and within 25% four times in five, though small ones can be far off."}, "notes": ["The gradients are for atoms at rest. Vzz is the tensor's principal value of largest size. A coupling is the size of eQVzz/h, for the isotope's tabulated quadrupole moment Q (Stone, IAEA, INDC(NDS)-0833, 2021). A site's number counts its element's sites in the structure's order.", "The remaining notes are on the crystal's structure and ground state.", "The gap in r²SCAN is typically 20 to 30% too narrow, by our tests."], "structure": {"cell": {"a": 7.793, "c": 10.959}, "sites": [["Na", "2c", 0, 0, 0.2509], ["Na", "6g", 0.0278, 0.3547, 0.0909], ["Na", "6g", 0.0612, 0.6854, 0.4066], ["Zn", "2d", "1/3", "2/3", 0.7398], ["S", "1a", 0, 0, 0], ["S", "2d", "1/3", "2/3", 0.959], ["S", "6g", 0.0588, 0.6959, 0.6639]], "relaxed_in": "r²SCAN", "starting_structure": "a calculated one from the Alexandria database"}, "values": {"sites": {"Na1": {"Vzz_1e21_V_per_m2": -0.192, "asymmetry": 0.0, "Vzz_axis": "along c (towards a neighbouring S)", "isotope": "23Na", "quadrupole_coupling_size_MHz": 0.484, "highest_NQR_line_MHz": 0.242}, "Na2": {"Vzz_1e21_V_per_m2": -0.74, "asymmetry": 0.46, "Vzz_axis": "at 27° to its shortest bond (to S)", "isotope": "23Na", "quadrupole_coupling_size_MHz": 1.86, "highest_NQR_line_MHz": 0.96}, "Na3": {"Vzz_1e21_V_per_m2": -0.71, "asymmetry": 0.37, "Vzz_axis": "at 23° to its shortest bond (to S)", "isotope": "23Na", "quadrupole_coupling_size_MHz": 1.78, "highest_NQR_line_MHz": 0.911}, "Zn": {"Vzz_1e21_V_per_m2": -0.5, "asymmetry": 0.0, "isotope": "67Zn", "quadrupole_coupling_size_MHz": 1.46, "highest_NQR_line_MHz": 0.439}, "S1": {"Vzz_1e21_V_per_m2": -0.122, "asymmetry": 0.0, "isotope": "33S", "quadrupole_coupling_size_MHz": 0.205, "highest_NQR_line_MHz": 0.103}, "S2": {"Vzz_1e21_V_per_m2": 5.82, "asymmetry": 0.0, "isotope": "33S", "quadrupole_coupling_size_MHz": 9.77, "highest_NQR_line_MHz": 4.89}, "S3": {"Vzz_1e21_V_per_m2": 5.14, "asymmetry": 0.12, "isotope": "33S", "quadrupole_coupling_size_MHz": 8.63, "highest_NQR_line_MHz": 4.33}}}, "ground_state": {"method": "r²SCAN", "program": "dft", "energy_above_hull_meV_per_atom": 20, "magnetic_order": "none"}, "run_times": {"this_property": ["r²SCAN single point with electric field gradients (25 atoms, 81 k-points): 11 s on 16 vCPUs (AMD EPYC)."]}}